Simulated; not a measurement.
{"formula": "FeAl2", "space_group": "Fd-3m", "property": "electric field gradients and quadrupole couplings", "method": {"name": "r²SCAN", "program": "dft", "known_error": "In our tests on 74 crystals, none a known magnet or with a U, 83 quadrupole couplings lay typically 10% from the measured ones, but small ones can be far off, and in four salts with nearly degenerate d orbitals Fe's Mössbauer splittings were mostly 1.6 to 3 times too large."}, "notes": ["The gradients are for atoms at rest. Vzz is the tensor's principal value of largest size. A coupling is the size of eQVzz/h, for the isotope's tabulated quadrupole moment Q (Stone, IAEA, INDC(NDS)-0833, 2021). A site's number counts its element's sites in the structure's order.", "The gradients are those of the magnetic state, whose order, uneven filling of the orbitals or slight distortion can give a site a gradient or an asymmetry that the structure's symmetry forbids. Where it makes a site's atoms differ, the largest is given. An NQR line leaves out the hyperfine field of that order, which would split it.", "The remaining notes are on the crystal's structure and ground state.", "r²SCAN puts the magnetic metals Cr, Fe and Co too low in energy beside many of their compounds, so one that has been made can seem unstable, most of all where that element is among its competing phases.", "r²SCAN can give a metal moments that are too large, or that the real one lacks, and can choose the wrong order."], "caution": "Some of these results are doubtful; see the notes after them.", "values": {"sites": {"Fe": {"Vzz_1e21_V_per_m2": -0.18, "asymmetry": 0.0}, "Al1": {"Vzz_1e21_V_per_m2": -2.5, "asymmetry": 0.0, "Vzz_axis": "along ⟨111⟩", "isotope": "27Al", "quadrupole_coupling_size_MHz": 8.87, "highest_NQR_line_MHz": 2.66}, "Al2": {"Vzz_1e21_V_per_m2": -2.77, "asymmetry": 0.47, "Vzz_axis": "along ⟨110⟩ (towards a neighbouring Fe)", "isotope": "27Al", "quadrupole_coupling_size_MHz": 9.82, "highest_NQR_line_MHz": 2.83}}}, "structure": {"origin_choice": 2, "cell": {"a": 10.94}, "sites": [["Fe", "32e", 0.217, 0.217, 0.217], ["Al", "16c", 0, 0, 0], ["Al", "48f", 0.4248, 0.125, 0.125]], "relaxed_in": "r²SCAN", "starting_structure": "a calculated one from the Open Quantum Materials Database"}, "ground_state": {"method": "r²SCAN", "program": "dft", "energy_above_hull_meV_per_atom": 69, "magnetic_order": "antiferromagnetic"}, "notes_on_the_results": {"notes": ["By Löwdin's projections, Al1's p orbital along the axis of Vzz holds 0.91 electrons, and the two across it 0.74 each on average; Al2's p orbital along the axis of Vzz holds 0.81 electrons, and the two across it 0.70 each on average. These counts move charge from anions to cations, so they compare only between sites with like neighbours, and to about 0.03 electron. In our tests an imbalance of under 0.2 electron followed the gradient poorly.", "At Fe, a coarser mesh of k-points may change the gradient by up to a quarter, or by 0.04 × 10²¹ V/m² where it is small.", "The remaining notes are on the crystal's structure and ground state.", "The crystal lies 69 meV per atom above another structure of this formula, one built by analogy with a form of RuAl₂, in space group I4/mmm."]}, "run_times": {"this_property": ["r²SCAN single point with electric field gradients, 2 runs (24 atoms, spin-polarised): 26 s (7×7×7 k-mesh) and 33 s (9×9×9 k-mesh) on 16 vCPUs (AMD EPYC).", "r²SCAN single point (24 atoms, 7×7×7 k-mesh, spin-polarised): 34 s on 16 vCPUs (AMD EPYC).", "Together these used 25 vCPU-minutes."]}}